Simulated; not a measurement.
{"formula": "YZr2P3", "space_group": "Immm", "property": "electric field gradients and quadrupole couplings", "method": {"name": "r²SCAN", "program": "dft", "known_error": "In our tests on 74 crystals, 83 quadrupole couplings of various elements lay typically 10% from the measured ones, and within 25% four times in five, though small ones can be far off."}, "notes": ["The gradients are for atoms at rest. Vzz is the tensor's principal value of largest size. A coupling is the size of eQVzz/h, for the isotope's tabulated quadrupole moment Q (Stone, IAEA, INDC(NDS)-0833, 2021). A site's number counts its element's sites in the structure's order."], "caution": "Some of these results are doubtful; see the notes after them.", "values": {"sites": {"Y": {"Vzz_1e21_V_per_m2": -2.95, "asymmetry": 0.26}, "Zr": {"Vzz_1e21_V_per_m2": 1.66, "asymmetry": 0.5, "Vzz_axis": "along b (towards a neighbouring P)", "isotope": "91Zr", "quadrupole_coupling_size_MHz": 7.09, "highest_NQR_line_MHz": 2.04}, "P1": {"Vzz_1e21_V_per_m2": -1.39, "asymmetry": 0.03}, "P2": {"Vzz_1e21_V_per_m2": 0.84, "asymmetry": 0.1}}}, "structure": {"cell": {"a": 3.82, "b": 5.409, "c": 11.467}, "sites": [["Y", "2a", 0, 0, 0], ["Zr", "4i", 0, 0, 0.3375], ["P", "2d", 0.5, 0, 0.5], ["P", "4j", 0.5, 0, 0.1745]], "relaxed_in": "r²SCAN", "starting_structure": "a calculated one from the Alexandria database"}, "ground_state": {"method": "r²SCAN", "program": "dft", "energy_above_hull_meV_per_atom": 44, "magnetic_order": "none"}, "notes_on_the_results": {"notes": ["At Y, P1 and P2, a coarser mesh of k-points may change the gradient by up to a quarter, or by 0.04 × 10²¹ V/m² where it is small."]}, "run_times": {"this_property": ["r²SCAN single point with electric field gradients (6 atoms, 3,087 k-points): 14 s on 16 vCPUs (AMD EPYC).", "r²SCAN single point with electric field gradients (6 atoms, 1,536 k-points): 14 s on 4 vCPUs (AMD EPYC).", "Together these used 4.7 vCPU-minutes."]}}